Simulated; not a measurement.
{"material": "amorphous Ti₀.₈Zn₀.₂O₁.₈ on monolayer WS₂", "family": "amorphous insulators on monolayer channels", "design": {"channel": "WS2", "host": "Ti", "guest": "Zn", "share": 0.2, "nitrogen": 0}, "what": "one periodic stack of amorphous Ti₀.₈Zn₀.₂O₁.₈ and monolayer WS₂, with two interfaces", "formula": "Ti36W12Zn9H8O85S24", "method": "A stack is periodic, with one perfect trigonal prismatic sheet of 12 formula units between the two faces of a film of the insulator. The film was melted and quenched alone by the learned potential PET-MAD, with every mass set to 25 u, and four hydrogens on each face, which extra anions balance (two H₂O in an oxide). Restraints kept it within 21 Å, the anions apart, and each hydrogen on an anion near its face. That potential, with D3's dispersion, laid the sheet on the film and set the stack's height. Then r²SCAN+rVV10 relaxed its atoms for up to about eight steps at Γ, and r²SCAN at one other k-point lined up the sheet and the film's middle by the potentials at their atoms. The insulator's edges are medians over 6 cells of the glass alone, which PET-MAD quenched and r²SCAN relaxed. They are from PBE0 with 1/ε∞ of exact exchange, in one snapshot of PET-MAD's zero-point and 300 K vibrations. The sheet is cut from the 2H crystal, as r²SCAN+rVV10 relaxes that. Its edges are the free sheet's in HSE06, each moved as spin–orbit coupling moves r²SCAN's. The code is our DFT code, but for the crystal, the spin–orbit shifts and the glass's ε∞, which are VASP's.", "check_against_measurements": {"summary": "This method failed its check, against 20 barriers for holes by photoemission on MoS₂ and WS₂ of one or more layers. A change of insulator was 1.31 eV off (root mean square), where 0.5 was allowed and predicting no change gives 1.28. The values were 1.0 eV off, and the worst, one each of TiO₂ and ZnO, 2.5 eV. Three changes of channel on silica were 0.95 eV off, against 0.57. Six conduction edges by internal photoemission were from 0.4 eV too low to 1.4 eV too high. These figures are from before hydrogen was tethered to the anions in the melt. The channel's gap, which the barrier for electrons subtracts, is unchecked, as are the density, the permittivity and the bonds.", "properties": {}}, "caveats": ["The barriers rest on the dipoles of the film's faces, which the potential and the assumed amount of hydrogen set, and the standard errors leave that out. The potential feels no long-range field, and nothing keeps a film unpolarised. So a stack's barriers are for the film's middle, between faces whose own can differ by 2 eV. An insulator that is grown on a sheet may meet it quite differently, and its screening of the sheet's gap isn't included.", "A stack has a gap if r²SCAN gives it over 0.3 eV at its one k-point. The others are averaged in, and the mean is unsound if they are the majority.", "By our own rule, a cell is partly crystallised if its cations' strongest Bragg peak is over half a perfect crystal's. Glassy ones have 0.15 to 0.4 of it, and some lie between.", "The hybrid's gaps of these glasses can miss those of real films by about 2 eV either way. Silica's is 9.9 eV against a measured 8.9 (Afanas'ev and Stesmans, 2000).", "The quick quench leaves defects in some films, such as molecules of water, or silicon with under four anions."], "this_stack": {"electron_barrier_ev": 0.448, "hole_barrier_ev": 2.127, "r2scan_gap_at_one_k_point_ev": 1.984}, "mean_of_all_stacks": {"electron_barrier_ev": 0.301, "hole_barrier_ev": 2.275, "percent_with_a_gap": 100.0}, "partly_crystallised": false, "strongest_bragg_peak_of_the_cations": 0.227, "closest_pair_across_without_hydrogen": {"atoms": "S–O", "angstrom": 2.98}, "hydrogens_on_no_anion": 0, "oxygens_with_two_or_more_hydrogens": 1, "quench_ps": 15.3, "structure_from_learned_potential": {"lattice_angstrom": [[10.97, 0.0, 0.0], [-5.485, 9.5, 0.0], [0.0, 0.0, 24.093]], "sites_fractional": [["W", 0.1722, 0.692, 0.0731], ["S", 0.8388, 0.3579, 0.0087], ["S", 0.838, 0.3603, 0.1389], ["W", 0.3381, 0.0248, 0.074], ["S", 0.0058, 0.6924, 0.008], ["S", 0.0037, 0.6924, 0.1365], ["W", 0.1724, 0.1927, 0.0743], ["S", 0.8388, 0.8601, 0.0087], ["S", 0.8394, 0.8589, 0.1385], ["W", 0.3395, 0.5259, 0.0739], ["S", 0.0055, 0.1942, 0.0105], ["S", 0.0057, 0.1928, 0.1394], ["W", 0.5053, 0.8583, 0.0743], ["S", 0.1726, 0.525, 0.0088], ["S", 0.1733, 0.5264, 0.1382], ["W", 0.5054, 0.3592, 0.0733], ["S", 0.1734, 0.0275, 0.009], ["S", 0.1717, 0.0255, 0.1387], ["W", 0.6724, 0.6918, 0.0738], ["S", 0.3378, 0.3597, 0.0092], ["S", 0.3401, 0.3594, 0.1385], ["W", 0.8392, 0.0259, 0.0743], ["S", 0.5063, 0.6928, 0.0099], ["S", 0.5057, 0.6917, 0.1391], ["W", 0.6725, 0.1927, 0.0741], ["S", 0.3396, 0.8586, 0.0089], ["S", 0.3373, 0.8575, 0.139], ["W", 0.8372, 0.5246, 0.0728], ["S", 0.5052, 0.1915, 0.0093], ["S", 0.5053, 0.193, 0.1385], ["W", 0.0058, 0.8601, 0.073], ["S", 0.6707, 0.5251, 0.0079], ["S", 0.6715, 0.5246, 0.1382], ["W", 0.0051, 0.3598, 0.0745], ["S", 0.6723, 0.0256, 0.0093], ["S", 0.6721, 0.0259, 0.1388], ["O", 0.3209, 0.624, 0.5551], ["Ti", 0.6115, 0.8758, 0.7609], ["Ti", 0.9028, 0.8202, 0.3922], ["O", 0.1407, 0.916, 0.6122], ["Zn", 0.3842, 0.2446, 0.5858], ["Ti", 0.9318, 0.3785, 0.5049], ["Ti", 0.7746, 0.8, 0.5101], ["Ti", 0.0614, 0.3745, 0.8138], ["Ti", 0.7527, 0.9784, 0.3811], ["Ti", 0.2597, 0.7298, 0.7801], ["O", 0.8434, 0.8422, 0.6364], ["O", 0.7786, 0.4752, 0.4846], ["O", 0.6559, 0.2264, 0.6684], ["O", 0.051, 0.5644, 0.4614], ["O", 0.7698, 0.9722, 0.7085], ["O", 0.2642, 0.4343, 0.252], ["O", 0.9236, 0.2533, 0.8579], ["O", 0.4411, 0.4431, 0.5642], ["Ti", 0.4152, 0.501, 0.6604], ["O", 0.2621, 0.0206, 0.5049], ["O", 0.9154, 0.0985, 0.6064], ["O", 0.1891, 0.5683, 0.8259], ["O", 0.0639, 0.7212, 0.8014], ["O", 0.3616, 0.0633, 0.6997], ["Ti", 0.7569, 0.9567, 0.6279], ["O", 0.7576, 0.5323, 0.2722], ["O", 0.3546, 0.8505, 0.6221], ["O", 0.7684, 0.6515, 0.3717], ["O", 0.4985, 0.698, 0.6432], ["O", 0.8538, 0.5051, 0.6722], ["O", 0.481, 0.3527, 0.2807], ["O", 0.4173, 0.8701, 0.5123], ["O", 0.6115, 0.9948, 0.6099], ["O", 0.6444, 0.2682, 0.8858], ["Ti", 0.4468, 0.9426, 0.4305], ["Ti", 0.8792, 0.2797, 0.3622], ["Ti", 0.2714, 0.9155, 0.5685], ["O", 0.2248, 0.4473, 0.6478], ["O", 0.0232, 0.1128, 0.898], ["O", 0.8219, 0.6731, 0.56], ["O", 0.2562, 0.9695, 0.2827], ["O", 0.4338, 0.725, 0.788], ["Zn", 0.724, 0.165, 0.8511], ["O", 0.151, 0.6374, 0.7162], ["Ti", 0.3317, 0.3859, 0.3067], ["Zn", 0.4069, 0.6499, 0.3784], ["O", 0.064, 0.798, 0.3603], ["O", 0.831, 0.9092, 0.3383], ["O", 0.948, 0.3371, 0.6465], ["O", 0.1398, 0.7462, 0.5351], ["Zn", 0.1338, 0.4875, 0.2816], ["O", 0.4188, 0.4998, 0.7346], ["O", 0.0974, 0.3262, 0.7461], ["Ti", 0.0834, 0.44, 0.6952], ["O", 0.9697, 0.951, 0.5318], ["Zn", 0.2156, 0.7883, 0.2746], ["O", 0.9308, 0.7562, 0.4612], ["O", 0.7967, 0.8927, 0.441], ["Ti", 0.9028, 0.8987, 0.7229], ["O", 0.0785, 0.3592, 0.5217], ["Ti", 0.6419, 0.4997, 0.3309], ["O", 0.6838, 0.1906, 0.7768], ["O", 0.9441, 0.1621, 0.3919], ["O", 0.6341, 0.3588, 0.3754], ["Ti", 0.1362, 0.0698, 0.4947], ["O", 0.0597, 0.044, 0.6884], ["O", 0.2358, 0.1846, 0.3358], ["O", 0.38, 0.2607, 0.8973], ["Ti", 0.4913, 0.032, 0.662], ["O", 0.9628, 0.4848, 0.3558], ["O", 0.7776, 0.2471, 0.5506], ["O", 0.668, 0.8407, 0.5566], ["O", 0.6314, 0.6297, 0.4871], ["O", 0.2162, 0.257, 0.4634], ["Ti", 0.9542, 0.61, 0.7461], ["O", 0.3679, 0.3025, 0.662], ["Ti", 0.6549, 0.31, 0.4443], ["O", 0.2129, 0.3549, 0.8475], ["Ti", 0.615, 0.4809, 0.528], ["O", 0.2073, 0.3897, 0.363], ["Ti", 0.7939, 0.6279, 0.6406], ["O", 0.6575, 0.9594, 0.8339], ["Ti", 0.6106, 0.5582, 0.7601], ["O", 0.4145, 0.6357, 0.8993], ["O", 0.8338, 0.3012, 0.4376], ["O", 0.24, 0.663, 0.334], ["O", 0.5797, 0.1123, 0.4622], ["O", 0.9441, 0.5021, 0.5643], ["O", 0.5323, 0.3208, 0.7571], ["O", 0.9789, 0.9174, 0.7892], ["O", 0.6305, 0.5629, 0.675], ["O", 0.4888, 0.5472, 0.3384], ["O", 0.6785, 0.4325, 0.5948], ["O", 0.3108, 0.9057, 0.7994], ["O", 0.5202, 0.3175, 0.4882], ["O", 0.7658, 0.5225, 0.7734], ["Ti", 0.4641, 0.7804, 0.5858], ["Zn", 0.083, 0.293, 0.5961], ["Ti", 0.1363, 0.2181, 0.3942], ["O", 0.7208, 0.1218, 0.3483], ["Ti", 0.0975, 0.649, 0.3829], ["Ti", 0.0414, 0.0075, 0.6132], ["Zn", 0.5468, 0.3518, 0.851], ["O", 0.1761, 0.1696, 0.572], ["O", 0.159, 0.9849, 0.879], ["O", 0.0796, 0.6148, 0.2464], ["Ti", 0.7988, 0.3611, 0.6126], ["O", 0.0882, 0.0177, 0.4137], ["Ti", 0.2521, 0.674, 0.4916], ["O", 0.9325, 0.4236, 0.758], ["Ti", 0.3742, 0.5568, 0.8394], ["Ti", 0.3566, 0.2094, 0.7261], ["O", 0.5446, 0.8662, 0.3942], ["Ti", 0.2247, 0.006, 0.351], ["Ti", 0.9497, 0.6454, 0.5129], ["O", 0.6898, 0.7507, 0.7603], ["O", 0.3799, 0.0333, 0.3852], ["O", 0.534, 0.5176, 0.8308], ["O", 0.3248, 0.5829, 0.4511], ["Ti", 0.7158, 0.329, 0.7372], ["O", 0.4407, 0.1023, 0.5886], ["Ti", 0.1507, 0.9274, 0.812], ["O", 0.2637, 0.7842, 0.4283], ["O", 0.9611, 0.303, 0.288], ["O", 0.513, 0.9309, 0.7176], ["Zn", 0.3071, 0.4418, 0.5071], ["Ti", 0.2216, 0.1867, 0.8647], ["O", 0.9234, 0.7381, 0.7037], ["O", 0.2454, 0.1361, 0.7916], ["Zn", 0.5848, 0.0916, 0.5417], ["H", 0.9547, 0.2256, 0.2669], ["H", 0.8585, 0.5761, 0.2767], ["H", 0.4732, 0.2619, 0.276], ["H", 0.0512, 0.6098, 0.2082], ["H", 0.5983, 0.8889, 0.8608], ["H", 0.9664, 0.0129, 0.8923], ["H", 0.5933, 0.2306, 0.9201], ["H", 0.9715, 0.1642, 0.8839]]}, "structure_after_r2scan": {"lattice_angstrom": [[10.97, 0.0, 0.0], [-5.485, 9.5, 0.0], [0.0, 0.0, 24.093]], "sites_fractional": [["W", 0.2066, 0.7549, 0.0737], ["S", 0.8729, 0.4212, 0.0088], ["S", 0.8711, 0.4204, 0.1387], ["W", 0.3722, 0.0875, 0.0744], ["S", 0.0397, 0.7554, 0.0087], ["S", 0.0396, 0.7563, 0.1384], ["W", 0.2071, 0.2559, 0.0746], ["S", 0.872, 0.921, 0.0092], ["S", 0.873, 0.9218, 0.1393], ["W", 0.3738, 0.5882, 0.0739], ["S", 0.0404, 0.257, 0.0098], ["S", 0.0397, 0.2552, 0.1397], ["W", 0.5396, 0.9213, 0.0744], ["S", 0.2066, 0.588, 0.0088], ["S", 0.2082, 0.5889, 0.1389], ["W", 0.5396, 0.4218, 0.0739], ["S", 0.2066, 0.0892, 0.0095], ["S", 0.2062, 0.0886, 0.1397], ["W", 0.7061, 0.7546, 0.0743], ["S", 0.3729, 0.4218, 0.0088], ["S", 0.3748, 0.4223, 0.1392], ["W", 0.8731, 0.0886, 0.0742], ["S", 0.5403, 0.7556, 0.0093], ["S", 0.5397, 0.7545, 0.1396], ["W", 0.7059, 0.2541, 0.0741], ["S", 0.3732, 0.9217, 0.0089], ["S", 0.3722, 0.9206, 0.1395], ["W", 0.8723, 0.5881, 0.0737], ["S", 0.5389, 0.2539, 0.0096], ["S", 0.5393, 0.2548, 0.1394], ["W", 0.0397, 0.9226, 0.0739], ["S", 0.7059, 0.5883, 0.0085], ["S", 0.7061, 0.5879, 0.1392], ["W", 0.0398, 0.4223, 0.0744], ["S", 0.7061, 0.0877, 0.0087], ["S", 0.7064, 0.088, 0.1394], ["O", 0.3105, 0.6077, 0.5548], ["Ti", 0.6027, 0.8611, 0.7616], ["Ti", 0.8901, 0.8005, 0.3907], ["O", 0.13, 0.896, 0.6118], ["Zn", 0.3771, 0.2286, 0.5865], ["Ti", 0.923, 0.3596, 0.5049], ["Ti", 0.7666, 0.7833, 0.5095], ["Ti", 0.06, 0.3589, 0.8157], ["Ti", 0.7483, 0.9664, 0.3812], ["Ti", 0.2509, 0.7131, 0.7805], ["O", 0.8333, 0.8239, 0.6367], ["O", 0.769, 0.4579, 0.4837], ["O", 0.6484, 0.2102, 0.6683], ["O", 0.0419, 0.5444, 0.4621], ["O", 0.7636, 0.9569, 0.7087], ["O", 0.2518, 0.424, 0.253], ["O", 0.9192, 0.2391, 0.8587], ["O", 0.4334, 0.427, 0.5647], ["Ti", 0.4067, 0.4838, 0.6599], ["O", 0.2536, 0.0014, 0.504], ["O", 0.9065, 0.0801, 0.6065], ["O", 0.1835, 0.5533, 0.8273], ["O", 0.0567, 0.7037, 0.8017], ["O", 0.3521, 0.0447, 0.6989], ["Ti", 0.7474, 0.9393, 0.6284], ["O", 0.7471, 0.5109, 0.2713], ["O", 0.347, 0.8341, 0.6216], ["O", 0.7557, 0.6326, 0.3715], ["O", 0.4904, 0.6813, 0.6427], ["O", 0.8482, 0.4912, 0.6711], ["O", 0.4667, 0.339, 0.28], ["O", 0.4075, 0.8531, 0.5112], ["O", 0.603, 0.9775, 0.6088], ["O", 0.6439, 0.2587, 0.8827], ["Ti", 0.4347, 0.9252, 0.429], ["Ti", 0.8707, 0.2654, 0.3624], ["Ti", 0.2619, 0.8972, 0.5682], ["O", 0.2166, 0.4287, 0.648], ["O", 0.0241, 0.1059, 0.9033], ["O", 0.8132, 0.656, 0.5594], ["O", 0.232, 0.9543, 0.2809], ["O", 0.4266, 0.7101, 0.7883], ["Zn", 0.7198, 0.1496, 0.8512], ["O", 0.1445, 0.6203, 0.7166], ["Ti", 0.3198, 0.3756, 0.3077], ["Zn", 0.4353, 0.64, 0.3885], ["O", 0.0506, 0.7829, 0.3587], ["O", 0.8227, 0.894, 0.338], ["O", 0.9402, 0.3209, 0.6465], ["O", 0.1309, 0.7288, 0.5341], ["Zn", 0.1189, 0.4792, 0.2749], ["O", 0.4124, 0.4857, 0.7341], ["O", 0.0896, 0.3101, 0.7466], ["Ti", 0.075, 0.4235, 0.696], ["O", 0.9614, 0.9344, 0.5316], ["Zn", 0.1596, 0.7655, 0.2736], ["O", 0.9212, 0.7392, 0.4609], ["O", 0.7877, 0.8767, 0.4408], ["Ti", 0.8957, 0.8838, 0.7226], ["O", 0.0703, 0.3408, 0.5225], ["Ti", 0.6316, 0.4775, 0.3292], ["O", 0.6769, 0.1697, 0.776], ["O", 0.9366, 0.1472, 0.3924], ["O", 0.6225, 0.3378, 0.3742], ["Ti", 0.1277, 0.0509, 0.4933], ["O", 0.0517, 0.0268, 0.6877], ["O", 0.2269, 0.1733, 0.3362], ["O", 0.377, 0.2493, 0.8971], ["Ti", 0.4835, 0.0165, 0.6612], ["O", 0.9411, 0.4661, 0.3582], ["O", 0.7681, 0.2293, 0.5509], ["O", 0.6598, 0.8232, 0.5563], ["O", 0.623, 0.6128, 0.4862], ["O", 0.2098, 0.24, 0.4642], ["Ti", 0.9459, 0.5935, 0.7461], ["O", 0.3627, 0.2867, 0.6628], ["Ti", 0.6451, 0.2922, 0.4436], ["O", 0.2097, 0.34, 0.8473], ["Ti", 0.6073, 0.464, 0.5274], ["O", 0.2001, 0.378, 0.3651], ["Ti", 0.7862, 0.6127, 0.6402], ["O", 0.6516, 0.9448, 0.8346], ["Ti", 0.6034, 0.5444, 0.7598], ["O", 0.4154, 0.6242, 0.9003], ["O", 0.823, 0.281, 0.4386], ["O", 0.2073, 0.6477, 0.3278], ["O", 0.5675, 0.0949, 0.4613], ["O", 0.9343, 0.4839, 0.5637], ["O", 0.5239, 0.3012, 0.7583], ["O", 0.9731, 0.9008, 0.7888], ["O", 0.623, 0.5457, 0.6747], ["O", 0.4833, 0.5313, 0.3399], ["O", 0.6689, 0.4144, 0.5942], ["O", 0.3034, 0.8903, 0.7986], ["O", 0.5107, 0.3012, 0.4876], ["O", 0.7567, 0.5049, 0.7727], ["Ti", 0.4559, 0.7633, 0.5851], ["Zn", 0.072, 0.2753, 0.5971], ["Ti", 0.1297, 0.2055, 0.3948], ["O", 0.7127, 0.1065, 0.3482], ["Ti", 0.0839, 0.6314, 0.3813], ["Ti", 0.0329, 0.9899, 0.612], ["Zn", 0.5396, 0.3344, 0.8482], ["O", 0.1685, 0.152, 0.5724], ["O", 0.1522, 0.9692, 0.8802], ["O", 0.0339, 0.5884, 0.2452], ["Ti", 0.7912, 0.3453, 0.6123], ["O", 0.0802, 0.0019, 0.4135], ["Ti", 0.2411, 0.6556, 0.4906], ["O", 0.9234, 0.408, 0.7573], ["Ti", 0.37, 0.544, 0.8407], ["Ti", 0.3492, 0.1912, 0.7265], ["O", 0.538, 0.8496, 0.3954], ["Ti", 0.2134, 0.9935, 0.3501], ["Ti", 0.9408, 0.6273, 0.5115], ["O", 0.682, 0.7359, 0.76], ["O", 0.3692, 0.0145, 0.3826], ["O", 0.5266, 0.5023, 0.8298], ["O", 0.3176, 0.564, 0.4519], ["Ti", 0.7092, 0.3103, 0.7377], ["O", 0.4318, 0.0849, 0.5882], ["Ti", 0.1431, 0.9106, 0.8131], ["O", 0.2537, 0.7632, 0.4268], ["O", 0.9533, 0.2929, 0.2882], ["O", 0.5069, 0.915, 0.7165], ["Zn", 0.2961, 0.4231, 0.5088], ["Ti", 0.2169, 0.1707, 0.8662], ["O", 0.915, 0.7215, 0.7037], ["O", 0.2383, 0.1188, 0.7924], ["Zn", 0.5763, 0.0728, 0.5406], ["H", 0.9433, 0.2167, 0.2652], ["H", 0.8444, 0.5311, 0.2731], ["H", 0.4542, 0.2472, 0.2725], ["H", 0.0068, 0.5828, 0.2069], ["H", 0.6001, 0.8746, 0.8629], ["H", 0.9664, 0.005, 0.8999], ["H", 0.6104, 0.2393, 0.9206], ["H", 0.9715, 0.1543, 0.8884]]}, "definitions": "The barrier for holes is the channel's valence edge less the insulator's, and that for electrons is the insulator's conduction edge less the channel's. By our own rule, the glass's valence edge passes over one filled level for every 20 anions, which in oxides usually puts it 0.2 to 0.7 eV under the highest, and with nitrogen can put it further. Its conduction edge passes over up to as many empty levels that are spread over fewer than ten atoms.", "run_times": ["r²SCAN and HSE06 on the channel in our DFT code, 2 runs (3 to 12 atoms): 22 to 28 s each on 16 vCPUs (AMD EPYC, Intel Xeon).", "melt, quench and vibrations of the glass with PET-MAD, 6 runs (112 atoms): 2,624 to 3,456 s each on 4 vCPUs (AMD EPYC).", "r²SCAN relaxation of the glass in our DFT code, 6 runs (112 atoms): 181 to 658 s each on 16 vCPUs (AMD EPYC, Intel Xeon).", "levels of the glass in our DFT code, once with HSE06 and twice with dielectric-dependent PBE0, 6 runs (112 atoms): 344 to 886 s each on 16 vCPUs (AMD EPYC, Intel Xeon).", "melt and quench of the film with PET-MAD, 16 runs (138 atoms): 922 to 3,727 s each on 4 vCPUs (AMD EPYC, Intel Xeon).", "relaxation of the sheet on the film with PET-MAD and D3, 16 runs (174 atoms): 472 to 1,337 s each on 4 vCPUs (AMD EPYC).", "r²SCAN+rVV10 relaxation of the stack in our DFT code, 15 runs (174 atoms): 68 to 162 s each on 16 vCPUs (AMD EPYC, Intel Xeon).", "r²SCAN+rVV10 relaxation of the stack in our DFT code, with no result as it stopped with an error, 2 runs: 133 to 184 s each on 16 vCPUs (AMD EPYC)."]}